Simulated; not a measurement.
{"formula": "Na6NiBr6Cl2", "space_group": "Fm-3m", "property": "magnetic ordering temperature, exchange couplings and magnons", "method": {"name": "r²SCAN+U+rVV10 (U = 2.4 eV on Ni) fit to collinear orders' energies, with a classical Monte Carlo", "program": "The DFT code and UppASD 6.0.2", "known_error": "On oxides and fluorides with a U it was mostly too low, and came within a quarter of the measured ordering temperature for 7 of 9 in our first test but only 1 of 11 in a second, where it gave 0.1 to 2 times the measured one, and it was far too high for a ferromagnetic iodide."}, "notes": ["The couplings are from the energies of collinear orders, with the relaxed crystal held. 4 runs were made, in cells of up to 30 atoms. The k-meshes have 16 to 18 points.", "The Curie–Weiss temperature is much rougher than an ordering temperature, and can have the wrong sign where couplings compete.", "A coupling's neighbours are the number of such pairs that an atom of its first site has, on average.", "With the same couplings, quantum spins S would have mean-field and Curie–Weiss temperatures (S + 1)/S times as large as these classical ones.", "With a U the couplings and magnons may still be too strong. Classical spins order too low, which can hide that in the temperature.", "The remaining notes are on the crystal's structure and ground state.", "In our tests on five chlorides and bromides, the gap in r²SCAN with a U was up to 1.5 eV too narrow.", "r²SCAN+U+rVV10 can choose the wrong magnetic order, or give one to a crystal that really has none."], "caution": "Some of these results are doubtful; see the notes after them.", "structure": {"cell": {"a": 11.476}, "sites": [["Na", "24d", 0, 0.25, 0.25], ["Ni", "4a", 0, 0, 0], ["Br", "24e", 0.2271, 0, 0], ["Cl", "8c", 0.25, 0.25, 0.25]], "relaxed_in": "r²SCAN+U+rVV10 (U = 2.4 eV on Ni)", "starting_structure": "a calculated one, made by putting other elements into a structure from the Materials Project or the Crystallography Open Database and relaxing it with the learned potential PET-OMat"}, "values": {"neel_temperature_K": null, "mean_field_temperature_K": 3.3, "curie_weiss_temperature_K": -10, "model_keeps_the_order": true, "magnon_bandwidth_meV": 1.7, "mean_spins_with_what_they_induce_μB": {"Ni": 2.0}, "chief_couplings": [{"pair": "Ni–Ni", "distance_Å": 8.11, "neighbours": 12, "spins": "67% opposed", "J_meV": -0.22}]}, "ground_state": {"method": "r²SCAN+U+rVV10", "program": "dft", "energy_above_hull_meV_per_atom": 24, "magnetic_order": "antiferromagnetic"}, "notes_on_the_results": {"notes": ["They are fitted to E = −Σ J e·e over pairs of unit vectors, so a positive J favours parallel spins. There is 1 coupling, out to 8.1 Å, which takes in those of longer bonds. The fit misses the energies by 0.00 meV per spin, where those energies span 1.7 meV per spin.", "All of one atom's couplings add up to: Ni +0.86 meV. In such a sum each counts as positive where it favours this order. In the model, parallel spins lie 1.7 meV per spin above this order, with the structure held.", "In the model this order is stable against every small turn, so no spiral, canting or other order lies lower.", "In a classical Monte Carlo (UppASD) it orders at 1.1 K, against 3.3 K in mean field. In two directions or three the order has next to no stiffness against a slow twist, since its couplings are weak there, or cancel. The Monte Carlo's figure then rests on what little holds the order together, and on the shape of the sample that was simulated, so it isn't given as a value. Whether and where the real crystal orders would also depend on quantum fluctuations and on the anisotropy, which is left out.", "The magnons are from linear spin-wave theory without anisotropy, and long waves travel at 1.5 km/s in the fastest direction. The long waves' speed in the slowest direction couldn't be settled. But the long waves depend too much on distant couplings for that to be given as a value.", "The remaining notes are on the crystal's structure and ground state.", "The spins lie 8.1 Å or more apart and hardly couple, so they would be paramagnetic at all but the lowest temperatures."]}, "run_times": {"this_property": ["r²SCAN+U+rVV10 single point, 4 runs (30 atoms, spin-polarised): from 4 s (16 k-points) to 22 s (18 k-points) on 16 vCPUs, summing to 59 s.", "UppASD, classical Heisenberg Monte Carlo temperature scan with the model's ground state and spin waves (2 spins and 12 couplings per cell, supercells of some thousands of spins): 21 s on 16 vCPUs (AMD EPYC).", "Together these used 21 vCPU-minutes."]}}